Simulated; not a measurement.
{"formula": "Ca4PNBr2", "space_group": "P2/m", "property": "band gap", "method": {"name": "HSE06, without phonons or spin–orbit coupling, but for the values that name the coupling", "program": "dft", "known_error": "In our tests on 150 semiconductors to which it gave 1 to 4 eV, HSE06 missed the measured gap by 0.3 eV on average, and was up to about 1 eV too narrow in ionic ones."}, "values": {"band_gap_eV": 2.16, "gap_type": "direct", "valence_top_at": "Γ", "conduction_bottom_at": "Γ", "least_direct_gap_eV": 2.16, "band_gap_with_spin_orbit_eV": 2.16}, "structure": {"cell": {"a": 6.896, "b": 3.961, "c": 7.34, "beta": 108.62}, "sites": [["Ca", "2m", 0.2888, 0, 0.8121], ["Ca", "2n", 0.2622, 0.5, 0.1894], ["P", "1a", 0, 0, 0], ["N", "1e", 0.5, 0.5, 0], ["Br", "1f", 0, 0.5, 0.5], ["Br", "1g", 0.5, 0, 0.5]], "relaxed_in": "r²SCAN", "starting_structure": "a calculated one from the Alexandria database"}, "ground_state": {"method": "r²SCAN", "program": "dft", "energy_above_hull_meV_per_atom": 63, "band_gap_eV": 1.7, "magnetic_order": "none"}, "notes_on_the_results": {"notes": ["Spin–orbit coupling doesn't change the gap in r²SCAN on this structure, and so is taken not to change HSE06's."]}, "run_times": {"this_property": ["HSE06 single point with band energies (8 atoms, 48 k-points, bands at 5 k-points): 19 s on 16 vCPUs (Intel Xeon).", "r²SCAN+SOC single point with band energies (8 atoms, 48 k-points, with a search for the band edges over many further k-points): 9 s on 16 vCPUs (Intel Xeon).", "Together these used 7.5 vCPU-minutes.", "Of these, the runs added for a study of the band edges with spin–orbit coupling (methods run: r²SCAN+SOC) used 2.4 vCPU-minutes.", "A calculation may also rest on runs that weren't added for it."]}}